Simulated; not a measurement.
{"formula": "La3InO", "space_group": "Pm-3m", "property": "Bader charges", "method": {"name": "r²SCAN+rVV10, with Bader's analysis of the density", "program": "our DFT code", "known_error": "In our tests on over 100 crystals, our DFT code's and VASP's mean charges of an element differed by 0.01 e in the median, and by about 0.3 e at most, in perchlorates, where our DFT code's match a calculation with all the electrons."}, "notes": ["A Bader charge is not an oxidation state: in a salt it's usually smaller, and in an alloy it also counts how the atoms share the space.", "Our own script averages the atoms' charges, and gives any maximum of the density on a bond between two like atoms of a non-metal or metalloid to those atoms.", "Electrons between the atoms, as in an electride, count as an atom's unless the density has a maximum there."], "structure": {"cell": {"a": 5.062}, "sites": [["La", "3c", 0, 0.5, 0.5], ["In", "1a", 0, 0, 0], ["O", "1b", 0.5, 0.5, 0.5]], "relaxed_in": "r²SCAN+rVV10", "starting_structure": "a calculated one from the Alexandria database"}, "values": {"mean_charges_e": {"La": 1.09, "In": -1.8, "O": -1.48}, "mean_basin_volumes_Å3": {"La": 25.5, "In": 40.8, "O": 12.3}}, "ground_state": {"method": "r²SCAN+rVV10", "program": "our DFT code", "energy_above_hull_meV_per_atom": 0, "magnetic_order": "none"}, "run_times": {"this_property": ["Our DFT code, r²SCAN+rVV10 single point with Bader charges (5 atoms, 686 k-points): 12 s on 4 vCPUs (Intel Xeon)."]}}